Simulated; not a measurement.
{"material": "amorphous Zn₅₂Sn₃₇W₁₁ oxide", "family": "amorphous oxide semiconductors", "design": {"base": "Zn", "second": "W", "second_percent": 11, "third": "Sn", "third_percent": 37, "fourth": null, "fourth_percent": 0}, "nominal_atomic_percent": {"O": 61.39, "Sn": 14.29, "W": 4.25, "Zn": 20.08}, "method": "One cell of this glass, which learned potentials quenched from the melt and DFT then relaxed. One cell's values scatter about the glass's. Springs kept the hot anions from pairing. So fast a quench leaves more disorder than a real glass has, and the composition may really crystallise or unmix. VASP then calculated the cells in r²SCAN+rVV10 at one k-point, without spin. A cell counts as relaxed if no force is over 0.15 eV/Å. A learned potential proposes how the ions follow a strain or a field, and directions in which it slides are pinned. That can leave one cell's modulus a fifth too high. The moduli are Voigt's averages, an upper bound. Neighbours are counted within 1.32 times the cation's usual distance to its three nearest anions, and their means are over the cations. The mean bond length averages each kind of bond's median. The formation energy is from the elements' crystals and molecules, whose runs had their own cutoff and k-meshes, with no correction. The electrons' responses are plain r²SCAN's. The spectrum is of independent electrons on a finer mesh, with the empty bands raised by HSE06's shift. Tauc's line is fitted where α is 30,000 to 200,000 per cm, and no gap is given where it ends well below the cells' lowest transitions. The index is at 633 nm, from ε∞ in a finite field, with that spectrum's dispersion.", "check_against_measurements": {"summary": "Against measurements on dense films and bulk glasses of oxides and oxynitrides, this method's mean error, and its root-mean-square error in a change, were: density 1% low and 5% (45 cases); Young's modulus 18% low and 21% (29 cases); index 1% high and 3% (34 cases); dielectric constant κ 3% low and 37% (76 cases); Tauc gap 13% low and 23% (31 cases, and 1 with no value). Over amorphous materials of all sorts, they were 1% high and 2% for 50 bond lengths, and 1% high and 13% for 53 coordination numbers. No formation energy or thermal conductivity was compared.", "properties": {"density": {"bar": "met", "least_change_taken_as_resolved": "12%"}, "Young's modulus": {"bar": "missed, with an error in a change of 21% (23% among films), against a bar of 11% and 64% for predicting no change", "least_change_taken_as_resolved": "26%"}, "refractive index": {"bar": "missed, with an error in a change of 4.1% among films, against a bar of 3.5% and 19% for predicting no change", "least_change_taken_as_resolved": "7%"}, "dielectric constant κ": {"bar": "missed, with an error in a change of 37% (45% among films), against a bar of 15% and 90% for predicting no change", "least_change_taken_as_resolved": "57%"}, "mean bond length": {"bar": "missed, with an error in a change of 2.7% among films, against a bar of 2% and 22% for predicting no change", "least_change_taken_as_resolved": "4%"}, "mean coordination number": {"bar": "missed, with an error in a change of 13% (15% among films), against a bar of 10% and 69% for predicting no change", "least_change_taken_as_resolved": "17%"}}}, "atoms_in_the_cell": {"O": 60, "Sn": 14, "W": 4, "Zn": 20}, "density_g_per_cm3": 6.339, "youngs_modulus_gpa": 96.091, "mean_coordination": 4.947, "mean_bond_length_angstrom": 2.0, "formation_energy_ev_per_atom": -1.757, "bulk_modulus_gpa": 102.8, "shear_modulus_gpa": 35.742, "failures": [], "structure_from_the_learned_potential": {"cubic_cell_side_angstrom": 10.723, "positions_angstrom": {"O": [[2.446, 4.207, 3.201], [10.335, 0.052, 3.053], [7.904, 1.788, 9.171], [2.618, 2.511, 5.254], [4.388, 10.246, 6.347], [4.08, 10.548, 1.045], [9.308, 6.826, 6.094], [7.878, 1.848, 6.28], [4.363, 5.058, 10.61], [3.631, 6.411, 2.327], [1.661, 9.008, 2.736], [1.184, 5.473, 0.624], [6.117, 7.829, 5.894], [6.002, 4.364, 6.759], [8.533, 4.645, 4.801], [9.679, 2.618, 0.61], [2.208, 8.232, 0.25], [4.977, 7.021, 8.496], [7.354, 6.663, 0.728], [9.707, 5.699, 10.098], [3.677, 6.514, 5.782], [0.093, 2.908, 3.212], [7.52, 6.931, 3.674], [6.785, 0.892, 0.889], [2.345, 9.533, 8.453], [7.773, 2.121, 3.237], [2.255, 3.081, 0.746], [10.585, 2.527, 5.715], [4.933, 7.957, 0.281], [0.978, 5.035, 5.215], [10.32, 9.944, 5.803], [7.542, 9.312, 10.052], [10.255, 0.048, 8.301], [5.12, 1.613, 4.783], [2.603, 1.223, 2.85], [9.848, 5.748, 2.772], [5.043, 4.27, 4.217], [7.303, 10.133, 7.382], [1.98, 10.108, 5.005], [1.344, 0.688, 0.5], [4.87, 9.821, 9.183], [6.908, 9.229, 2.084], [3.749, 1.781, 9.778], [2.125, 1.316, 7.689], [10.343, 7.881, 8.593], [5.3, 1.88, 7.43], [7.184, 4.05, 1.472], [1.573, 7.877, 6.256], [4.359, 8.716, 3.711], [7.116, 10.214, 4.516], [8.8, 4.191, 7.717], [2.229, 6.716, 8.881], [10.256, 8.361, 0.685], [4.67, 2.545, 1.56], [7.426, 6.709, 8.475], [0.4, 5.3, 7.724], [0.66, 2.975, 9.088], [10.183, 8.035, 3.986], [3.223, 4.268, 7.236], [6.561, 4.004, 9.607]], "Sn": [[5.883, 9.834, 0.314], [2.923, 4.915, 1.296], [0.595, 9.194, 7.409], [7.169, 3.114, 7.812], [6.284, 0.468, 6.048], [6.065, 6.183, 10.06], [9.283, 6.124, 8.041], [3.556, 8.154, 9.441], [2.058, 6.008, 6.937], [4.522, 3.277, 5.894], [7.729, 2.55, 0.316], [3.787, 0.399, 8.124], [6.296, 8.488, 3.997], [0.589, 7.048, 10.27]], "W": [[3.236, 1.494, 1.224], [9.055, 6.267, 4.331], [0.463, 9.521, 4.019], [1.3, 3.478, 4.408]], "Zn": [[6.22, 3.292, 3.046], [3.381, 0.651, 4.658], [6.738, 8.378, 7.72], [9.66, 0.889, 6.504], [3.456, 8.301, 1.971], [8.881, 2.756, 4.603], [4.888, 3.244, 10.198], [8.365, 10.62, 8.937], [3.932, 5.801, 4.039], [2.5, 3.066, 8.534], [0.952, 9.601, 0.958], [10.576, 3.453, 7.401], [8.371, 8.292, 0.766], [7.4, 0.361, 2.767], [0.85, 1.063, 9.322], [3.408, 8.597, 5.498], [0.033, 1.586, 1.803], [0.075, 4.034, 10.555], [8.63, 5.373, 1.315], [5.475, 6.208, 6.692]]}}, "structure_relaxed_by_dft": {"cubic_cell_side_angstrom": 10.691, "positions_angstrom": {"O": [[2.47, 4.217, 3.212], [10.241, 0.047, 3.045], [7.838, 1.77, 9.162], [2.629, 2.51, 5.252], [4.378, 10.225, 6.32], [4.069, 10.492, 1.087], [9.246, 6.823, 6.08], [7.855, 1.852, 6.251], [4.331, 5.05, 10.583], [3.633, 6.439, 2.318], [1.661, 9.002, 2.753], [1.161, 5.472, 0.638], [6.093, 7.817, 5.876], [6.005, 4.347, 6.713], [8.508, 4.62, 4.795], [9.663, 2.57, 0.585], [2.194, 8.226, 0.244], [4.958, 7.016, 8.453], [7.305, 6.635, 0.728], [9.665, 5.685, 10.066], [3.671, 6.503, 5.756], [0.096, 2.924, 3.177], [7.487, 6.892, 3.645], [6.773, 0.854, 0.896], [2.351, 9.504, 8.406], [7.787, 2.096, 3.172], [2.269, 3.083, 0.755], [10.573, 2.502, 5.679], [4.918, 7.93, 0.279], [0.952, 5.029, 5.185], [10.248, 9.9, 5.783], [7.518, 9.257, 10.015], [10.225, 0.061, 8.283], [5.139, 1.613, 4.737], [2.572, 1.236, 2.859], [9.827, 5.724, 2.751], [5.059, 4.267, 4.189], [7.275, 10.104, 7.37], [1.939, 10.099, 5.017], [1.356, 0.686, 0.506], [4.857, 9.807, 9.167], [6.902, 9.169, 2.08], [3.739, 1.755, 9.768], [2.114, 1.321, 7.662], [10.312, 7.863, 8.56], [5.282, 1.878, 7.4], [7.15, 4.034, 1.452], [1.554, 7.853, 6.228], [4.352, 8.781, 3.712], [7.137, 10.169, 4.51], [8.785, 4.159, 7.713], [2.225, 6.694, 8.859], [10.219, 8.342, 0.688], [4.682, 2.512, 1.573], [7.388, 6.667, 8.438], [0.399, 5.282, 7.683], [0.671, 2.986, 9.068], [10.143, 7.99, 3.967], [3.24, 4.275, 7.218], [6.516, 4.011, 9.564]], "Sn": [[5.87, 9.791, 0.322], [2.903, 4.931, 1.31], [0.594, 9.181, 7.383], [7.141, 3.103, 7.795], [6.279, 0.461, 6.019], [6.039, 6.143, 10.016], [9.249, 6.104, 8.006], [3.548, 8.137, 9.415], [2.064, 5.996, 6.917], [4.519, 3.27, 5.854], [7.71, 2.515, 0.344], [3.783, 0.413, 8.096], [6.283, 8.458, 3.987], [0.578, 7.034, 10.235]], "W": [[3.225, 1.483, 1.227], [9.032, 6.245, 4.313], [0.432, 9.497, 4.019], [1.294, 3.461, 4.399]], "Zn": [[6.183, 3.222, 3.026], [3.387, 0.629, 4.63], [6.69, 8.355, 7.722], [9.618, 0.891, 6.491], [3.458, 8.336, 1.973], [8.857, 2.746, 4.56], [4.866, 3.232, 10.193], [8.341, 10.578, 8.925], [3.909, 5.774, 4.016], [2.499, 3.077, 8.497], [0.941, 9.578, 0.974], [10.553, 3.432, 7.372], [8.343, 8.251, 0.783], [7.451, 0.312, 2.757], [0.847, 1.082, 9.311], [3.385, 8.573, 5.477], [0.025, 1.562, 1.813], [0.071, 4.02, 10.543], [8.6, 5.361, 1.305], [5.482, 6.181, 6.653]]}}, "run_times": ["melt and quench on the learned potential PET-MAD-S 1.6 (with VASP's single points, to correct its pressure), 6 runs (98 to 102 atoms): 4,228 to 5,784 s each on 16 vCPUs (AMD EPYC).", "r²SCAN+rVV10 relaxation in VASP, 6 runs (98 to 102 atoms): 1,045 to 5,146 s each on 16 vCPUs (AMD EPYC, Intel Xeon).", "r²SCAN response to a field in VASP, 4 runs (98 to 102 atoms): 2,820 to 4,101 s each on 16 vCPUs (AMD EPYC).", "r²SCAN+rVV10 force constants in VASP, 4 runs (98 to 102 atoms): 1,511 to 5,395 s each on 16 vCPUs (AMD EPYC, Intel Xeon).", "r²SCAN+rVV10 elastic constants in VASP, 6 runs (98 to 102 atoms): 2,421 to 3,456 s each on 16 vCPUs (AMD EPYC, Intel Xeon).", "HSE06 levels in VASP, 4 runs (98 to 102 atoms): 215 to 450 s each on 16 vCPUs (AMD EPYC, Intel Xeon).", "r²SCAN optical spectrum in VASP, 4 runs (98 to 102 atoms): 1,222 to 2,911 s each on 16 vCPUs (AMD EPYC, Intel Xeon)."]}